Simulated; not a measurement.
{"formula": "Na3GaF6", "space_group": "R-3", "property": "relaxed structure and formation energy", "method": {"name": "r²SCAN", "program": "dft", "known_error": "On oxides and halides in our tests, it missed measured formation enthalpies by 0.07 eV per atom and volumes by 1% on average. Its competing phases and elements may have used any of our builds. Put on one zero, their energies agreed within 0.13 meV per atom in nine of ten, but about one magnetic run in fifty ended in another state."}, "notes": ["A learned potential took the relaxation's first steps, and DFT finished it. No distortion of lower symmetry was looked for, except any that an order of spins or orbitals brings, so the crystal may be unstable against one.", "The hull is built from a list of measured and predicted phases of these elements, in the same method. Most of those were relaxed by a learned potential and then loosely by DFT, which in a few left the potential's cell as it was.", "A label such as Na1 counts that element's sites, in the structure's order.", "The formation energy is relative to bcc Na, α-Ga and F₂ molecules.", "The gap of a halide in r²SCAN is typically 25 to 35% too narrow, by our tests."], "caution": "Some of these results are doubtful; see the notes after them.", "values": {"formation_energy_eV_per_atom": -3.011, "energy_above_hull_meV_per_atom": 13, "cohesive_energy_eV_per_atom": 4.15, "band_gap_eV": 7.12, "gap_is_direct": false, "least_direct_gap_eV": 7.17, "density_g_per_cm3": 3.36, "volume_Å3_per_atom": 12.47, "magnetic_order": "none", "dimensions_of_bonding": 3, "is_polar": false, "nearest_neighbours_Å": {"Ga–F": 1.89, "Na–F": 2.25}, "neighbours": {"Na1": "6 F at 2.26 Å [NaF₆ octahedron, angles 84 to 96°]", "Na2": "6 F (3 at 2.25 and 3 at 2.49 Å)", "Ga": "6 F at 1.89 Å [GaF₆ octahedron]", "F": "1 Ga at 1.89 Å and 3 Na (1 at 2.25, 1 at 2.26 and 1 at 2.49 Å)"}, "shortest_distances_of_other_pairs_Å": {"Na–Ga": 3.08, "Na–Na": 3.34}, "lowest_mixture_of_other_formulas": [{"formula": "Na5Ga3F14", "space_group": "P2_1/c", "share_of_atoms": 0.733, "formation_energy_eV_per_atom": -2.998, "structure_is_from": "the Materials Project"}, {"formula": "NaF", "space_group": "Fm-3m", "share_of_atoms": 0.267, "formation_energy_eV_per_atom": -2.951, "structure_is_from": "the Materials Project"}], "energy_above_that_mixture_meV_per_atom": -26}, "structure": {"cell": {"a": 5.624, "c": 13.659}, "sites": [["Na", "3a", 0, 0, 0], ["Na", "6c", 0, 0, 0.2746], ["Ga", "3b", 0, 0, 0.5], ["F", "18f", 0.0439, 0.4151, 0.2483]], "relaxed_in": "r²SCAN", "before_relaxation": {"source": "a calculated one from the Open Quantum Materials Database", "space_group": "R-3", "cell": {"a": 5.524, "c": 13.411}, "sites": [["Na", "3a", 0, 0, 0], ["Na", "6c", 0, 0, 0.2718], ["Ga", "3b", 0, 0, 0.5], ["F", "18f", 0.0355, 0.4095, 0.2487]]}}, "notes_on_the_results": {"notes": ["Through its 6 F, Na1 shares edges with 6 Na, and corners with 6 Ga. Through its 6 F, Na2 shares a face with 1 Ga, edges with 6 Na, and corners with 3 Ga. Through its 6 F, Ga shares faces with 2 Na, and corners with 12 Na.", "The crystal lies 13 meV per atom above another structure of this formula, one built by analogy with a form of Na₃AlF₆, in space group P2_1/c. That structure has a formation energy of −3.024 eV per atom and 12.0 Å³ per atom, and is listed with 20 atoms in its primitive cell. On its own mesh of k-points, that structure's gap is 7.2 eV in r²SCAN.", "No moments survive from a start with parallel spins.", "The band gap is indirect, from the zone-boundary point k = (0.5, 0, 0.5) to Γ. The least direct gap lies at Γ. Here k is in the reciprocal axes of the conventional cell."]}, "run_times": {"relaxation_and_ground_state": ["The learned potential PET-MAD, first guess at the structure, which DFT may not use (10 atoms): 11 s on 4 vCPUs (AMD EPYC).", "r²SCAN single point, 2 runs (10 atoms): 9 s (7×7×7 k-mesh) and 14 s (4×4×4 k-mesh, spin-polarised) on 4 vCPUs (Intel Xeon).", "r²SCAN relaxation (10 atoms, 4×4×4 k-mesh, 5 steps): 10 s on 4 vCPUs (Intel Xeon).", "r²SCAN single point with band energies, 2 runs (10 atoms, 4×4×4 k-mesh): 5 s (bands at 40 k-points) and 12 s (bands at 89 k-points) on 4 vCPUs (Intel Xeon).", "Together these used 4.1 vCPU-minutes."]}}